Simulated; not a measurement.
{"formula": "C12H18Dy2N2NiO20", "space_group": "P-1", "property": "band gap and magnetic moments under pressure", "method": {"name": "r²SCAN+U+rVV10 (U = 2.4 eV on Ni), from cells of slightly less and more volume with the shape and atoms relaxed, at 0 K", "program": "our DFT code", "known_error": "In our tests of r²SCAN on nine mostly stiff crystals without moments, the gap's dE/d ln V was on average 1.0 eV from the measured one and its dE/dP 7 meV per GPa, though a soft crystal's error per GPa can be many times that, and those tests say nothing of a magnet's slopes; none of those tests used our PAW files with 4f in the core."}, "notes": ["The remaining notes are on the crystal's structure and ground state.", "Dy is calculated as trivalent, with its 4f electrons held in the core, so their moment and levels are left out. Its PAW file is pslibrary's, regenerated with an added f projector that was set by agreement with VASP.", "In our tests on oxides of divalent Mn or Ni, the gap in r²SCAN with a U was mostly too narrow, by up to 1.8 eV.", "r²SCAN+U+rVV10 can choose the wrong magnetic order, or give one to a crystal that really has none."], "caution": "The crystal's structure or ground state is in some doubt; see the notes after the results.", "structure": {"cell": {"a": 7.282, "b": 8.289, "c": 9.703, "alpha": 80.05, "beta": 84.28, "gamma": 84.54}, "sites": [["N", "2i", 0.098, 0.056, 0.1779], ["H", "2i", 0.0102, 0.9843, 0.3949], ["H", "2i", 0.1184, 0.1764, 0.1725], ["H", "2i", 0.1508, 0.8851, 0.7057], ["H", "2i", 0.1597, 0.3556, 0.3186], ["H", "2i", 0.2505, 0.2496, 0.4478], ["H", "2i", 0.2728, 0.8717, 0.2942], ["H", "2i", 0.3829, 0.0446, 0.2074], ["H", "2i", 0.3837, 0.7183, 0.8788], ["H", "2i", 0.4567, 0.3213, 0.2404], ["Dy", "2i", 0.3131, 0.4017, 0.7894], ["Ni", "1a", 0, 0, 0], ["C", "2i", 0.0453, 0.9881, 0.708], ["C", "2i", 0.0584, 0.4614, 0.0612], ["C", "2i", 0.139, 0.1348, 0.7316], ["C", "2i", 0.2784, 0.9623, 0.1977], ["C", "2i", 0.348, 0.8676, 0.0807], ["C", "2i", 0.4083, 0.5474, 0.4757], ["O", "2i", 0.0204, 0.5446, 0.8164], ["O", "2i", 0.106, 0.1828, 0.8504], ["O", "2i", 0.2202, 0.4078, 0.0299], ["O", "2i", 0.2474, 0.8622, -0.0169], ["O", "2i", 0.2486, 0.2073, 0.6388], ["O", "2i", 0.2575, 0.271, 0.3455], ["O", "2i", 0.2745, 0.5533, 0.5665], ["O", "2i", 0.4102, 0.6109, 0.3484], ["O", "2i", 0.4247, 0.6458, 0.8104], ["O", "2i", 0.5077, 0.7963, 0.086]], "relaxed_in": "r²SCAN+U+rVV10 (U = 2.4 eV on Ni)", "starting_structure": "a measured one from the Crystallography Open Database"}, "values": {"gap_slope_with_pressure_meV_per_GPa": null, "gap_slope_with_log_volume_eV": null, "least_direct_gap_slope_with_log_volume_eV": null, "log_moment_slope_with_log_volume": null, "hydrostatic_bulk_modulus_GPa": null}, "ground_state": {"method": "r²SCAN+U+rVV10", "program": "our DFT code", "energy_above_hull_meV_per_atom": 108, "band_gap_eV": 3.3, "magnetic_order_without_4f_moments": "ferromagnetic", "kind_of_order_is_decided_in_this_method": false}, "notes_on_the_results": {"notes": ["Under pressure the structure rearranges, with atoms moving by up to 0.13 Å, so the numbers that follow may be far off, and don't count as results. With 2% less and more volume (steps of 0.02 in ln V), and the shape and atoms relaxed, in the same magnetic order, the pressure changes by +0.41 and −0.38 GPa, which is a bulk modulus of 19.7 GPa. Each 1% of volume changes a by 0.42%, b by 0.37% and c by 0.32%, and the angles too. The r²SCAN+U+rVV10 gap changes by −47 meV when squeezed and by +52 meV when stretched, so dE/d ln V is 2.49 eV and dE/dP is −126.8 meV per GPa. The least direct gap changes by −48 meV when squeezed and by +53 meV when stretched, so its dE/d ln V is 2.53 eV and its dE/dP is −128.7 meV per GPa. The moments are too weak for a slope, at 0.038 μB per atom. From the squeezed cell to the stretched one, the integral of the spin density's size is 0.038, 0.038 and 0.038 μB per atom.", "The remaining notes are on the crystal's structure and ground state.", "The magnetic order is undecided, since the lowest states are too close to rank with confidence. The spins lie 7.3 Å or more apart and hardly couple, so they would be paramagnetic at all but the lowest temperatures."]}, "run_times": {"this_property": ["Our DFT code, r²SCAN+U+rVV10 relaxation in a fixed cell, 11 runs (55 atoms, 75 k-points, spin-polarised): from 1.8 min (1 step) to 11 min (10 steps) on 16 vCPUs (Intel Xeon), summing to 60 min.", "Our DFT code, r²SCAN+U+rVV10 single point with band energies, 3 runs (55 atoms, 75 k-points, spin-polarised): from 89 s to 2.0 min (both of those: bands at 57 k-points) on 16 vCPUs (Intel Xeon), summing to 5.2 min.", "Together these used 17 vCPU-hours."]}}